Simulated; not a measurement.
{"defect": "interstitial O", "place": "0.1 Å into the monolayer MoS₂ from interface 1, monolayer MoS₂ under amorphous SiO₂", "stack": "amorphous SiO₂ on monolayer MoS₂", "series": ["interstitial O in a stack of amorphous SiO₂ on monolayer MoS₂, by its depth at interface 1, monolayer MoS₂ under amorphous SiO₂"], "model": "The clean cell has 183 atoms and is 12.7 × 11.0 Å in the plane. It repeats 6 Å of monolayer MoS₂ and 16 Å of amorphous SiO₂, with no vacuum. The periodic stack alternates unstrained monolayer MoS₂ with amorphous SiO₂, whose outermost O atoms are 14 Å apart, across van der Waals gaps. The oxide's faces have 2.9 hydroxyl groups per nm². The oxide was melted and quenched alone, between flat walls, on the learned potential NEP89, and then annealed on the learned potential PET-MAD, while a restraint kept the film from polarising along the normal. This one was chosen from 8 that r²SCAN+rVV10 relaxed, by their energies, gaps, built-in fields and odd coordinations. r²SCAN+rVV10 aged it by keeping whichever of 84 local disturbances lowered it, and relaxed its atoms and its period. It is one model of many possible local structures.", "method": "Plane-wave PAW DFT in our DFT code, with waves that fade out about a cutoff of 510 eV and end at 561, the one k-point (¼, ¼, ¼) and 0.01 eV of Gaussian smearing. The meta-GGA r²SCAN and the screened hybrid HSE06 each relaxed all the atoms, at a fixed lattice. In this stack r²SCAN has rVV10 and HSE06 has D3(BJ), and the others have no dispersion. In the model that corrects for periodic images, the sheet has its bulk crystal's permittivities over one layer's spacing, and a further 0.6 Å of vacuum, with smoothed edges, parts it from the insulator on each side. That width was fitted to the far atoms' potentials in 58 charged states of such stacks with glasses, and in five with h-BN. The learned potential PET-MAD, which knows no charge, relaxed 72 starts near this site and proposed 20 forms. Rough neutral single points, and then the relaxed states' orbitals, suggested which charges could be stable with the Fermi level between about -0.2 and 2.4 eV on HSE06's scale below. No charge past ±4 was tried, nor past ±2 in a cell that differs from the clean one only by an O atom or an added H. r²SCAN relaxed the likeliest forms, and some that were built by rule, with the charge +1, 0, −1 or −2. In each charge that it held, it also relaxed any new form among the lowest two that another learned potential found from those forms and 32 or more distortions. That search had two rounds, whose starts and forms are counted together, repeats included. The second had more and other distortions, and handed up to twice as many forms to r²SCAN. In the end, in the model of the images, one Gaussian and its dipole were replaced, unless that gave a lower energy, by three Gaussian charges of either sign, at the defect's centre and 4 Å above and below it, which add up to its own and are fitted to the far atoms' potential. The forms were then ranked again. HSE06 relaxed the lowest of them and further starts, with the charge +1, 0, −1 or −2. Each charge's lowest state was then solved again, in every functional, with a free spin and a search for lower electronic states. A charge counts only if it stays at the defect. Its periodic images are removed by this study's own solution of Komsa and Pasquarello's model, with a Gaussian charge and a fitted dipole between layers of calculated permittivity, lined up at the far atoms. As a check, HSE06 relaxed each state again in a cell of twice the area, without that search. A layer's band edges are calculated apart, in the same functional on a k-mesh, and lined up by the potential at its inner atoms. They are the bulk material's, and lack a thin layer's confinement, though a monolayer's are those of the lone sheet. A crystal's have r²SCAN's shift from spin–orbit coupling, which nothing else has, and a glass's lie in the tails of its bands. No energy has vibrations or temperature.", "known_errors": "Against 10 measured levels of dangling bonds at Si and SiC under SiO₂, HSE06 was 0.58 eV off on average (28% of the gap). That failed our check, as it did no better between like cases than predicting no change. On Si its +1/0 levels were on average 0.31 eV too low (28%), and its 0/−1 levels 0.13 eV too high (12%). On SiC those of a C adatom over a second-layer C, which may not be the measured centre, were 2.01 eV too high (62%). Against 46 measured levels of main-group defects in bulk crystals, placed in the middle of such stacks' channels, HSE06 gave a value for 43, and was 0.13 eV off on average (7% of the gap). That missed our marks, but beat predicting no change between like cases. Against 24 measured levels of transition metals placed likewise, HSE06 was 0.18 eV off on average (13% of the gap). That passed our check. Against 9 measured levels in insulators, which are less surely assigned, HSE06 gave a value for 7, and was 0.54 eV off on average (8% of the insulator's calculated gap), mostly too low. That missed our marks, but beat predicting no change between like cases. Against 36 measured valence offsets at insulators, HSE06 was 0.73 eV off on average (36% of their size), mostly too low. That missed our marks, but beat predicting no change between like cases. HSE06's isotropic hyperfine couplings were a median of 22% from 9 measured ones. That missed our marks, but beat predicting no change between like cases. This stack's HSE06 barrier for holes from MoS₂ into amorphous SiO₂, as a mean over its interfaces, is 1.17 eV (30%) under one laboratory's measurement. A 4×4 k-mesh moved r²SCAN's formation energies of seven defects by up to 0.03 eV (about 1%) in a stack on Si that is 12 Å wide, and a Si vacancy's by 0.18 eV (about 5%) in one of 11 Å. The search for forms had one round unless the method says two, and it can miss a lower one, above all in a glass. After one round, a harder search put some charge over 0.1 eV lower in r²SCAN in 18 of 70 random defects, by 0.55 eV on average (19% of those formation energies) and up to 1.3. After two, a third round did so in 8 of 50 others, by 0.47 eV on average (23% of those formation energies) and up to 1.0. A state with fewer than two unpaired electrons had our DFT code's light search for lower electronic states, and its standard one lowered none of 180 such states. In 139 defects, VASP's r²SCAN levels on the same structures differed by 0.02 eV on average (0.8% of the first layer's HSE06 gap).", "notes": ["In HSE06's charge −2 the whole sheet has slid along the film, as only so small a cell allows. That is in its energy.", "In a cell of twice the area, charge −1 didn't stay at the defect or gave no result, so it may be bound only by the small cell.", "At a level outside the gap of monolayer MoS₂, one of the two charges would in time give its carrier to those bands. It stays at the defect here, since this thin cell's gap is wider or its own atoms hold it."], "conventions": "Edges, levels and orbitals count from each functional's own valence edge of monolayer MoS₂, where that layer comes nearest to the defect. A formation energy has the Fermi level there, and exchanges atoms with O₂ molecules. Atoms keep their numbers in the clean stack. The near atoms' places count from the defect's centre, with z across the layers. Each is at its periodic image nearest that, so a bond may cross the cell's edge. An IAO charge is an atom's charge in our DFT code's intrinsic atomic orbitals. A distortion leaves out any shift of the whole sheet against the film.", "band_edges_eV": {"HSE06": {"monolayer MoS₂": {"valence": 0.0, "conduction": 2.12}, "amorphous SiO₂": {"valence": -2.7, "conduction": 4.77}}, "HISS": {"monolayer MoS₂": {"valence": 0.0, "conduction": 2.14}, "amorphous SiO₂": {"valence": -3.33, "conduction": 5.21}}, "TASK": {"monolayer MoS₂": {"valence": 0.0, "conduction": 1.76}, "amorphous SiO₂": {"valence": -2.31, "conduction": 6.18}}, "r²SCAN": {"monolayer MoS₂": {"valence": 0.0, "conduction": 1.73}, "amorphous SiO₂": {"valence": -2.07, "conduction": 4.18}}}, "lowest held charges as the Fermi level rises through the gap of monolayer MoS₂": {"HSE06": ["0"], "HISS": ["0"], "TASK": ["0"], "r²SCAN": ["0"]}, "charge_transition_levels": [{"charges": "0/−1", "eV": {"HSE06": 2.31, "r²SCAN": 2.05}, "against monolayer MoS₂": {"over the conduction edge": ["HSE06", "r²SCAN"]}, "in_HSE06": {"both_charges_can_be_the_lowest": true, "mass_weighted_distortion_angstrom_root_u": 4.1, "note_on_the_distortion": "Its largest move is H180's, about 8 Å from the defect, and may be a rearrangement of the stack's own. The atoms within 5 Å of the defect give 2.3 Å√u.", "from the edges of monolayer MoS₂, eV": {"over_valence": 2.31, "under_conduction": -0.19}, "from the edges of amorphous SiO₂, eV": {"over_valence": 5.01, "under_conduction": 2.46}, "at the fixed atoms of charge −1": {"vertical_level_eV": 1.86, "relaxation_energy_eV": 0.45}}}, {"charges": "−1/−2", "eV": {"HSE06": 2.62, "r²SCAN": 2.27}, "against monolayer MoS₂": {"over the conduction edge": ["HSE06", "r²SCAN"]}, "in_HSE06": {"both_charges_can_be_the_lowest": true, "mass_weighted_distortion_angstrom_root_u": 2.7, "note_on_the_distortion": "Its largest move is H183's, about 12 Å from the defect, and may be a rearrangement of the stack's own. The atoms within 5 Å of the defect give 1.8 Å√u.", "from the edges of monolayer MoS₂, eV": {"over_valence": 2.62, "under_conduction": -0.5}, "from the edges of amorphous SiO₂, eV": {"over_valence": 5.32, "under_conduction": 2.15}, "at the fixed atoms of charge −2": {"vertical_level_eV": 2.37, "relaxation_energy_eV": 0.25}}}], "U = E(q+1) + E(q−1) − 2E(q), in eV, by q": {"−1": {"HSE06": 0.31, "r²SCAN": 0.22}}, "charge_states": [{"charge": "0", "formation_energy_eV": {"HSE06": -0.75, "HISS": -0.57, "r²SCAN": -0.8}, "in_HSE06": {"net_spin_moment_mu_B": 0, "atoms": [{"atom": "O184", "bonds_angstrom": {"S13": 1.477}, "iao_charge": -0.86}], "new_bonds_angstrom": {"S13–O184": 1.48}, "largest_move_of_a_host_atom_angstrom": {"within 5 Å": 0.28, "beyond": 0.27}, "included_correction_for_periodic_images_eV": 0.0, "near_atoms_angstrom": {"O184": [0.0, 0.0, 0.0], "S13": [0.03, -0.05, -1.48], "H177": [-1.36, 0.75, 1.11], "O93": [-2.12, 0.83, 1.72], "O124": [-2.28, -1.84, 1.67], "S15": [-1.55, 2.68, -1.38], "S43": [-3.13, -0.07, -1.38], "S27": [1.64, 2.68, -1.37], "Mo26": [0.04, 1.8, -2.93], "Mo12": [-1.57, -1.0, -2.93], "Mo23": [1.66, -1.0, -2.91], "S4": [-1.54, -2.81, -1.4], "S24": [3.23, -0.08, -1.36], "S10": [1.63, -2.82, -1.37], "Si60": [-2.38, -0.51, 2.6], "O149": [0.09, -3.06, 1.9], "O156": [-1.24, -0.67, 3.75]}}, "change of HSE06's formation energy in a cell of twice the area, eV": 0.01, "higher_forms_without_the_electronic_search": {"r²SCAN": [{"eV_higher": 2.04, "net_spin_moment_mu_B": 0, "new_bonds_angstrom": {"Si71–O184": 1.67, "O149–O184": 1.47}, "broken_bonds_angstrom": {"Si71–O149": 2.61}}, {"eV_higher": 2.4, "net_spin_moment_mu_B": 0, "new_bonds_angstrom": {"Si75–O184": 1.66, "O149–O184": 1.46}, "broken_bonds_angstrom": {"Si75–O149": 2.66}}, {"eV_higher": 2.72, "net_spin_moment_mu_B": 0, "new_bonds_angstrom": {"Si75–O184": 1.66, "O124–O184": 1.48}, "broken_bonds_angstrom": {"Si75–O124": 2.44}}]}}, {"charge": "−1", "formation_energy_eV": {"HSE06": 1.56, "r²SCAN": 1.24}, "in_HSE06": {"net_spin_moment_mu_B": 1, "atoms": [{"atom": "O184", "bonds_angstrom": {"S13": 1.484}, "iao_charge": -0.87}, {"atom": "Mo12", "bonds_angstrom": {"S13": 2.315, "S14": 2.383, "S44": 2.402, "S4": 2.405, "S43": 2.415, "S5": 2.42}, "iao_charge": 0.33, "iao_charge_in_the_clean_stack": 0.41}], "new_bonds_angstrom": {"S13–O184": 1.48}, "largest_move_of_a_host_atom_angstrom": {"within 5 Å": 0.41, "beyond": 1.46}, "hirshfeld_spins": {"Mo12": 0.41, "Mo42": 0.16, "Mo41": 0.09, "Mo32": 0.08}, "hyperfine_couplings_MHz": [{"atom": "S13", "isotope": "S-33", "isotropic": 63.1, "principal_values": [61.5, 63.2, 64.4]}, {"atom": "Mo12", "isotope": "Mo-95", "isotropic": 8.3, "principal_values": [-16.8, 9.6, 32.2]}, {"atom": "Mo32", "isotope": "Mo-95", "isotropic": 10.0, "principal_values": [6.3, 7.7, 16.0]}, {"atom": "Mo42", "isotope": "Mo-95", "isotropic": 5.6, "principal_values": [-4.7, 5.6, 15.9]}], "localised_orbitals": [{"eV": 2.06, "spin": "up", "filling": 1.0, "share_on_the_near_atoms": 0.4, "largest_shares": {"Mo12": 0.23, "Mo42": 0.13, "Mo41": 0.1, "Mo32": 0.04}}], "included_correction_for_periodic_images_eV": 0.15, "near_atoms_angstrom": {"O184": [-0.02, 0.12, 0.03], "S13": [-0.04, 0.03, -1.45], "H177": [-1.36, 0.73, 1.08], "O93": [-2.11, 0.83, 1.7], "O124": [-2.31, -1.83, 1.71], "S24": [3.11, -0.01, -1.4], "S27": [1.53, 2.74, -1.41], "Mo12": [-1.56, -0.89, -2.94], "S10": [1.51, -2.76, -1.4], "Mo23": [1.54, -0.92, -2.94], "Mo26": [-0.06, 1.84, -2.96], "S15": [-1.65, 2.73, -1.41], "S4": [-1.67, -2.76, -1.43], "S43": [-3.25, -0.05, -1.43], "Si60": [-2.38, -0.49, 2.61], "O149": [0.06, -3.07, 1.9], "O156": [-1.23, -0.63, 3.75], "S14": [-0.02, 0.01, -4.51], "S44": [-3.23, -0.05, -4.45], "S5": [-1.66, -2.76, -4.47]}}}, {"charge": "−2", "formation_energy_eV": {"HSE06": 4.18, "r²SCAN": 3.51}, "in_HSE06": {"net_spin_moment_mu_B": 0, "atoms": [{"atom": "O184", "bonds_angstrom": {"S13": 1.5}, "iao_charge": -0.89}], "new_bonds_angstrom": {"S13–O184": 1.5}, "largest_move_of_a_host_atom_angstrom": {"within 5 Å": 0.56, "beyond": 1.56}, "localised_orbitals": [{"eV": 2.7, "spin": "up", "filling": 1.0, "share_on_the_near_atoms": 0.41, "largest_shares": {"Mo12": 0.18, "Mo42": 0.1, "Mo41": 0.08, "S13": 0.05}}, {"eV": 2.71, "spin": "down", "filling": 1.0, "share_on_the_near_atoms": 0.41, "largest_shares": {"Mo12": 0.17, "Mo41": 0.1, "Mo42": 0.08, "S13": 0.05}}], "included_correction_for_periodic_images_eV": 0.37, "near_atoms_angstrom": {"O184": [-0.06, 0.21, 0.12], "S13": [-0.1, 0.08, -1.38], "H177": [-1.35, 0.72, 1.06], "O93": [-2.09, 0.83, 1.7], "S24": [3.04, 0.03, -1.43], "S10": [1.44, -2.71, -1.43], "Mo23": [1.41, -0.84, -2.96], "O124": [-2.29, -1.84, 1.72], "Mo12": [-1.54, -0.78, -2.94], "S27": [1.46, 2.79, -1.44], "Mo26": [-0.13, 1.82, -2.97], "Si60": [-2.36, -0.49, 2.6], "S4": [-1.76, -2.7, -1.47], "S15": [-1.72, 2.77, -1.44], "O149": [0.08, -3.08, 1.89], "S43": [-3.31, -0.03, -1.46], "O156": [-1.21, -0.63, 3.75]}}, "change of HSE06's formation energy in a cell of twice the area, eV": 0.13, "higher_forms_without_the_electronic_search": {"r²SCAN": [{"eV_higher": 0.58, "net_spin_moment_mu_B": 0, "new_bonds_angstrom": {"Si60–O184": 1.56, "O152–H177": 1.31}, "broken_bonds_angstrom": {"Si60–O152": 3.35}}]}}], "to_add_to_HSE06's_formation_energies_eV": {"with O from amorphous SiO₂ that is in equilibrium with the element Si": 4.3}, "charges_tried_and_not_held": {"HSE06": {"+1": "a hole lay in the stack's own filled states, wholly or in part"}, "HISS": {"−1": "the charge or a change of bonds went elsewhere in the stack", "−2": "the charge or a change of bonds went elsewhere in the stack"}, "TASK": {"−1": "an electron lay in the stack's own empty states, wholly or in part"}, "r²SCAN": {"+1": "a hole lay in the stack's own filled states, wholly or in part"}}, "agreement_of_the_functionals": {"levels_that_all_put_on_the_same_side_of_each_edge": "2 of 2", "largest_spread_of_a_level": "0.35 eV, or 17% of HSE06's gap of monolayer MoS₂", "values_of_U_of_one_sign": "1 of 1", "formation_energies_of_one_sign": "3 of 3"}, "run_times": ["r²SCAN relaxation in our DFT code (183 atoms): 63 s on 16 vCPUs (AMD EPYC).", "search of the defect's forms with the learned potential PET-MAD, 2 runs (184 atoms): 236 to 258 s each on 16 vCPUs (Intel Xeon).", "r²SCAN single point with a search for lower states in our DFT code (183 atoms): 199 s on 16 vCPUs (AMD EPYC).", "r²SCAN rough single points on the proposed forms in our DFT code, 4 runs (184 atoms): 43 to 93 s each on 16 vCPUs (AMD EPYC 9755).", "r²SCAN relaxation in our DFT code, 13 runs (183 to 184 atoms): 13 to 27 s each on one H100.", "relaxations with a learned potential, and not DFT, 6 runs (184 atoms): 5 to 21 s each on one shared H100.", "r²SCAN single point with a search for lower states in our DFT code, 3 runs (184 atoms): 16 to 19 s each on one H100.", "HSE06 relaxation in our DFT code (183 atoms): 453 s on 16 vCPUs (AMD EPYC).", "HSE06 single point with a search for lower states in our DFT code (183 atoms): 909 s on 16 vCPUs (AMD EPYC).", "HSE06 relaxation in our DFT code, 7 runs (184 to 367 atoms): 22 to 315 s each on one H100.", "HSE06 single point with a search for lower states in our DFT code, 5 runs (184 atoms): 34 to 165 s each on one H100.", "HISS single point with a search for lower states in our DFT code, 3 runs (184 atoms): 56 to 244 s each on one H100.", "HISS single point with a search for lower states in our DFT code (183 atoms): 1,029 s on 16 vCPUs (AMD EPYC).", "TASK single point with a search for lower states in our DFT code, 3 runs (184 atoms): 15 to 19 s each on one H100.", "TASK single point with a search for lower states in our DFT code (183 atoms): 193 s on 16 vCPUs (AMD EPYC).", "HSE06 relaxation in our DFT code (366 atoms): 61 s on one H200."]}